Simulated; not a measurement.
{"formula": "SrU2S5", "space_group": "P2_1/c", "property": "effective masses", "method": {"name": "r²SCAN without spin–orbit coupling or phonons, as the bare bands' conductivity masses, averaged over each edge's carriers at 300 K", "program": "The DFT code and BoltzTraP2 26.3.1"}, "notes": ["A carrier's mass is the harmonic mean over directions.", "The distance to the next band is the least at one k-point, among the states within 0.1 eV of the edge.", "A density-of-states mass is that of one band with both spins which would hold as many carriers.", "The moments are held in their order, which a real crystal may have lost at 300 K. Another order, even of nearly the same energy, can halve or double a heavy mass.", "In reality an actinide's 5f bands are much changed by spin–orbit coupling and by correlation, which are left out, so the figures for any edge that is made of them are only a rough guide.", "Coordinates of k are in the reciprocal axes of the conventional cell.", "The remaining notes are on the crystal's structure and ground state.", "A partly filled 5f shell has several states in r²SCAN, and a calculation can end in one that is up to 0.1 eV per atom above the lowest, with another gap and another ranking of the magnetic orders.", "The ground state's moments on uranium are the spins alone, without the orbital moments that spin–orbit coupling brings. The real moments on uranium, and their order, may be quite different, or they may vanish.", "r²SCAN puts the filled 5f levels of uranium too high and the empty ones too low, so the real gap may be much wider than r²SCAN's.", "The ground state's band edges weren't searched for again with spin–orbit coupling, so its gap with that may be too wide. The ground state's two gaps alone don't show whether spin–orbit coupling has inverted the bands.", "r²SCAN can choose the wrong magnetic order, or give one to a crystal that really has none."], "caution": "Some of these results are doubtful; see the notes after them.", "values": {"electron_mass_mₑ": 9.9, "electron_masses_by_direction_mₑ": {"at 8° from c": 4.9, "along b": 14, "at 8° from the normal to the bc plane": 39}, "electron_density_of_states_mass_mₑ": 7.7, "effective_density_of_conduction_states_at_300_K_per_cm3": 5.4e+20, "conduction_bottom_at": "zone-boundary point k = (0, 0.5, 0.5)", "distance_to_the_next_conduction_band_of_its_spin_eV": 0.0, "distance_to_the_conduction_bottom_of_the_other_spin_eV": 0.84, "hole_mass_mₑ": 7.2, "hole_masses_by_direction_mₑ": {"normal to the bc plane": 3.1, "along b": 14, "along c": 42}, "hole_density_of_states_mass_mₑ": 5.4, "effective_density_of_valence_states_at_300_K_per_cm3": 3.2e+20, "valence_top_at": "Γ", "distance_to_the_next_valence_band_of_its_spin_eV": 0.0, "distance_to_the_valence_top_of_the_other_spin_eV": 0.9}, "structure": {"cell": {"a": 8.287, "b": 7.511, "c": 11.816, "beta": 90.37}, "sites": [["Sr", "4e", 0.007, 0.0435, 0.3282], ["U", "4e", 0.2505, 0.5676, 0.4925], ["U", "4e", 0.4979, 0.5179, 0.1783], ["S", "4e", 0.0375, 0.1746, 0.0808], ["S", "4e", 0.2667, 0.692, 0.7154], ["S", "4e", 0.2749, 0.1641, 0.8117], ["S", "4e", 0.2836, 0.5448, 0.9984], ["S", "4e", 0.4594, 0.1584, 0.1004]], "relaxed_in": "r²SCAN", "starting_structure": "a calculated one from the Materials Project"}, "ground_state": {"method": "r²SCAN", "program": "dft", "energy_above_hull_meV_per_atom": 0, "magnetic_order": "ferromagnetic"}, "notes_on_the_results": {"notes": ["Two bands of one spin meet at the conduction bottom.", "HSE06 puts the conduction bottom at Γ, so the electrons' masses may differ from these.", "The gap of these bands, 0.25 eV, is well under HSE06's, 1.67, so their edges may be other states than the real ones, or have other shapes."], "on_the_method": {"known_error": "We have no test on magnets or on bands as narrow as its electrons' and holes', whose masses depend strongly on the functional, and whose real carriers often hop as small polarons."}}, "run_times": {"this_property": ["r²SCAN single point with band energies, 8 runs (32 atoms, 64 k-points, spin-polarised): from 32 min (bands at 26 k-points) to 45 min (bands at 160 k-points) on 16 vCPUs (AMD EPYC), summing to 5.3 h.", "BoltzTraP2, band interpolation and Boltzmann transport (32 atoms, 23 bands, 312 irreducible k-points): 8 s on 4 vCPUs (Intel Xeon).", "Together these used 84 vCPU-hours."]}}